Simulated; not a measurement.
{"formula": "BiNiPuO6", "space_group": "P-31c", "property": "refractive index and optical absorption", "method": {"name": "r²SCAN+U by independent particles, moved to HSE06's gap, without excitons, local fields, phonons or spin–orbit coupling", "program": "dft", "known_error": "We have no test on magnets, and in our tests on 54 other crystals with direct gaps over 1.2 eV, it missed the refractive index measured below the gap by 3% on average."}, "notes": ["Spin–orbit coupling, which is left out, splits a partly filled f shell, and may change the gap and this spectrum markedly.", "The onsets share the error of HSE06's gap. We have no test on such magnets, and in our tests on four magnetic dioxides of actinides HSE06 missed the measured gap by 0.3 eV on average.", "The remaining notes are on the crystal's structure and ground state.", "A partly filled 5f shell has several states in r²SCAN, and a calculation can end in one that is up to 0.1 eV per atom above the lowest, with another gap and another ranking of the magnetic orders.", "r²SCAN puts the filled 5f levels of plutonium too high and the empty ones too low, so the real gap may be much wider than r²SCAN's, as it was by 1.5 to 2 eV in our tests of three dioxides.", "The ground state's two gaps alone don't show whether spin–orbit coupling has inverted the bands.", "With spin–orbit coupling a gap in r²SCAN+U is usually too narrow, unless the bands are inverted, so it needn't be nearer the real one than the gap without.", "r²SCAN+U can choose the wrong magnetic order, or give one to a crystal that really has none."], "caution": "Some of these results are doubtful; see the notes after them.", "values": {"refractive_index_at_long_wavelengths": 2.64, "electronic_permittivity": 6.95, "refractive_index_at_589_nm": 3.32, "refractive_index_at_589_nm_by_polarisation": {"across c": 3.25, "along c": 3.45}, "birefringence_at_long_wavelengths": 0.019, "birefringence_at_589_nm": 0.192, "abbe_number": null, "onset_of_direct_absorption_at_1_per_μm_eV": 2.06, "onset_above_band_gap_eV": 0.13, "onset_of_direct_absorption_at_10_per_μm_eV": 2.21, "direct_absorption_at_589_nm_per_μm": 2.6, "efficiency_of_an_ideal_solar_cell_0.5_μm_thick_by_direct_absorption_percent": 19.6}, "structure": {"cell": {"a": 5.269, "c": 10.137}, "sites": [["Bi", "2b", 0, 0, 0], ["Ni", "2c", "1/3", "2/3", 0.25], ["Pu", "2d", "2/3", "1/3", 0.25], ["O", "12i", 0.0084, 0.3602, 0.6394]], "relaxed_in": "r²SCAN+U (U = 2.4 eV on Ni)", "starting_structure": "a calculated one from the Alexandria database"}, "ground_state": {"method": "r²SCAN+U", "program": "dft", "energy_above_hull_meV_per_atom": 29, "magnetic_order": "antiferromagnetic"}, "notes_on_the_results": {"notes": ["Every transition is moved up by 0.88 eV, which makes the least direct gap 2.06 eV, as in HSE06. The band gap in HSE06 is 1.93 eV, and without phonons nothing is absorbed between the two.", "The transition across r²SCAN+U's least direct gap, at M, is weak: its Kane energy 2|p|²/m is 0.04 eV, as a mean over polarisations (0.01 across c and 0.10 along c). That is summed over the 2 transitions within about 0.03 eV of the lowest. No transition at that point up to 3.0 eV higher has a mean Kane energy of 1 eV.", "The polarisations' onsets lie close together: their spread, from where one reaches 1 per μm to where all do, is 0.02 eV.", "Up to 9 eV, the mean ε₂, smoothed by 0.1 eV, has peaks of 4.0 at 2.4 eV, 6.4 at 3.9 eV, 4.7 at 5.4 eV and 7.3 at 6.5 eV.", "Light of 589 nm lies above the direct gap, so the index there is the real part of a complex one, which we haven't tested and which can change fast with the wavelength. The mean index rises by 0.0003 from 656 to 486 nm, for an Abbe number of 8262.6, which doesn't count, since the crystal absorbs at or near those wavelengths.", "Sunlight (AM1.5G) offers 16.1 mA/cm² above the band gap of 1.93 eV, of which a film 500 nm thick on a mirror, with no reflection at its front, absorbs 13.1 by direct transitions. With only the radiative loss of a perfect absorber with that gap, a film's efficiency would be 19.6%.", "In a magnet one shift for all transitions is crude, and those within an ion's own shell, which colour many such crystals, are missing. With Bi and Pu, spin–orbit coupling could lower the edge by anything from almost nothing to about 1.2 eV, and no value from this spectrum is corrected for that. If p, d or f levels of Bi and Pu form a band edge, spin–orbit coupling mixes them, which can brighten a weak or forbidden transition, though not one that parity forbids. r²SCAN+U misplaces the f levels of Pu, so the transitions from or to them are unreliable.", "The remaining notes are on the crystal's structure and ground state.", "The ground state's moments on plutonium are the spins alone, without the orbital moments that spin–orbit coupling brings. The real moments on plutonium, and their order, may be quite different, or they may vanish."]}, "run_times": {"this_property": ["HSE06 single point with band energies, 2 runs (18 atoms, 32 k-points, bands at 1 k-point, spin-polarised): 79 s to 3.2 min each on 16 vCPUs.", "PBEsol+U single point, 2 runs (18 atoms, 12 k-points, spin-polarised): 24 to 25 s each on 4 vCPUs (Intel Xeon).", "PBEsol+U search for the lowest filling of the orbitals (18 atoms, 12 k-points, spin-polarised, light settings): 80 s on 4 vCPUs (Intel Xeon).", "r²SCAN+U single point with independent-particle optics, 2 runs (18 atoms, 196 k-points, spin-polarised): 56 s (1 k-point for the optics, 58 empty bands) and 11 min (88 empty bands, k·p interpolation between the k-points) on 16 vCPUs (Intel Xeon).", "Together these used 4.6 vCPU-hours."]}}